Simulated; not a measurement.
{"formula": "TaNb2Te2Se4", "space_group": "P3m1", "property": "electric field gradients and quadrupole couplings", "method": {"name": "r²SCAN+rVV10", "program": "dft", "known_error": "In our tests on 74 crystals, none a known magnet or with a U, 83 quadrupole couplings lay typically 10% from the measured ones, but small ones can be far off, and in four salts with nearly degenerate d orbitals Fe's Mössbauer splittings were mostly 1.6 to 3 times too large."}, "notes": ["The gradients are for atoms at rest. Vzz is the tensor's principal value of largest size. A coupling is the size of eQVzz/h, for the isotope's tabulated quadrupole moment Q (Stone, IAEA, INDC(NDS)-0833, 2021). A site's number counts its element's sites in the structure's order.", "Spin–orbit coupling is left out, which can move the gradients at and beside Ta and Te. In our tests it moved some heavy elements' by next to nothing, and Bi's in Bi₂Se₃ by over half.", "The gradients are those of the magnetic state, whose order, uneven filling of the orbitals or slight distortion can give a site a gradient or an asymmetry that the structure's symmetry forbids. Where it makes a site's atoms differ, the largest is given. An NQR line leaves out the hyperfine field of that order, which would split it.", "The remaining notes are on the crystal's structure and ground state.", "r²SCAN+rVV10 can give a metal moments that are too large, or that the real one lacks, and can choose the wrong order."], "caution": "The crystal's structure or ground state is in some doubt; see the notes after the results.", "values": {"sites": {"Ta": {"Vzz_1e21_V_per_m2": -19.9, "asymmetry": 0.0, "isotope": "181Ta", "quadrupole_coupling_size_MHz": 1524, "highest_NQR_line_MHz": 327}, "Nb1": {"Vzz_1e21_V_per_m2": -7.97, "asymmetry": 0.0, "Vzz_axis": "along c", "isotope": "93Nb", "quadrupole_coupling_size_MHz": 61.7, "highest_NQR_line_MHz": 10.3}, "Nb2": {"Vzz_1e21_V_per_m2": -7.82, "asymmetry": 0.0, "Vzz_axis": "along c", "isotope": "93Nb", "quadrupole_coupling_size_MHz": 60.5, "highest_NQR_line_MHz": 10.1}, "Te1": {"Vzz_1e21_V_per_m2": -12.0, "asymmetry": 0.0}, "Te2": {"Vzz_1e21_V_per_m2": -10.9, "asymmetry": 0.0}, "Se1": {"Vzz_1e21_V_per_m2": -7.1, "asymmetry": 0.0}, "Se2": {"Vzz_1e21_V_per_m2": -6.67, "asymmetry": 0.0}, "Se3": {"Vzz_1e21_V_per_m2": -7.73, "asymmetry": 0.0}, "Se4": {"Vzz_1e21_V_per_m2": -7.15, "asymmetry": 0.0}}}, "structure": {"cell": {"a": 3.537, "c": 20.641}, "sites": [["Ta", "1a", 0, 0, 0], ["Nb", "1a", 0, 0, 0.3591], ["Nb", "1b", "1/3", "2/3", 0.6707], ["Te", "1b", "1/3", "2/3", 0.091], ["Te", "1b", "1/3", "2/3", 0.9092], ["Se", "1a", 0, 0, 0.591], ["Se", "1a", 0, 0, 0.7507], ["Se", "1b", "1/3", "2/3", 0.2791], ["Se", "1b", "1/3", "2/3", 0.4388]], "relaxed_in": "r²SCAN+rVV10", "starting_structure": "a calculated one from the Alexandria database"}, "ground_state": {"method": "r²SCAN+rVV10", "program": "dft", "energy_above_hull_meV_per_atom": 61, "magnetic_order": "antiferromagnetic", "kind_of_order_is_decided_in_this_method": false}, "notes_on_the_results": {"notes": ["By Löwdin's projections, Nb1's d orbitals hold 4.03 electrons, and dxy + dx²−y² − (dxz + dyz)/2 − dz² is −0.03, with z along the axis of Vzz; Nb2's d orbitals hold 4.03 electrons, and dxy + dx²−y² − (dxz + dyz)/2 − dz² is −0.03, with z along the axis of Vzz. These counts move charge from anions to cations, so they compare only between sites with like neighbours, and to about 0.03 electron. A positive imbalance makes Vzz more positive, but uneven p orbitals, which aren't counted, often outweigh it.", "At Ta, Te1, Te2, Se1, Se2, Se3 and Se4, a coarser mesh of k-points may change the gradient by up to a quarter, or by 0.04 × 10²¹ V/m² where it is small.", "The remaining notes are on the crystal's structure and ground state.", "The magnetic order is undecided, since the lowest states are too close to rank with confidence.", "Spin–orbit coupling takes the ground state's density of states at the Fermi level from 0.43 to 0.55 per eV per atom."]}, "run_times": {"this_property": ["r²SCAN+rVV10 single point with electric field gradients, 2 runs (18 atoms, spin-polarised): 1.8 min (225 k-points) and 3.2 min (576 k-points) on 16 vCPUs (AMD EPYC).", "r²SCAN+rVV10 single point (18 atoms, 225 k-points, spin-polarised): 1.8 min on 16 vCPUs (AMD EPYC).", "Together these used 1.8 vCPU-hours."]}}